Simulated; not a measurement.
{"formula": "C8H12Br2O", "space_group": "P-1", "property": "effective masses", "method": {"name": "r²SCAN+rVV10 without spin–orbit coupling or phonons, as the bare bands' conductivity masses, averaged over each edge's carriers at 300 K", "program": "The DFT code and BoltzTraP2 26.3.1"}, "notes": ["A carrier's mass is the harmonic mean over directions.", "The distance to the next band is the least at one k-point, among the states within 0.1 eV of the edge.", "Coordinates of k are in the reciprocal axes of the conventional cell.", "The remaining notes are on the crystal's structure and ground state.", "In a crystal of molecules, the gap in r²SCAN+rVV10 was typically 35 to 45% narrower than by G₀W₀ in our tests."], "caution": "Some of these results are doubtful; see the notes after them.", "values": {"electron_mass_mₑ": 2.9, "electron_masses_by_direction_mₑ": {"at 5° from the normal to the ac plane": 1.6, "at 6° from [101]": 3.3, "at 10° from [10−1]": 8.0}, "electron_density_of_states_mass_mₑ": 5.0, "effective_density_of_conduction_states_at_300_K_per_cm3": 2.8e+20, "conduction_bottom_at": "near k = (0.02, 0.43, −0.28)", "distance_to_the_next_conduction_band_eV": 0.07, "hole_mass_mₑ": 6.5, "hole_masses_by_direction_mₑ": {"at 16° from [11−1]": 4.0, "at 9° from [1−10]": 5.5, "at 9° from [111]": 39}, "hole_density_of_states_mass_mₑ": 9.6, "effective_density_of_valence_states_at_300_K_per_cm3": 7.5e+20, "valence_top_at": "near k = (0.31, 0.3, −0.67)", "distance_to_the_next_valence_band_eV": 0.01}, "structure": {"cell": {"a": 7.489, "b": 7.595, "c": 8.355, "alpha": 111.75, "beta": 100.22, "gamma": 89.91}, "sites": [["C", "2i", 0.002, 0.268, 0.1181], ["C", "2i", 0.0299, 0.7838, 0.7283], ["C", "2i", 0.1425, 0.297, 0.4084], ["C", "2i", 0.1469, 0.4361, 0.2024], ["C", "2i", 0.3057, 0.1743, 0.3911], ["C", "2i", 0.3269, 0.4128, 0.1361], ["C", "2i", 0.3834, 0.1209, 0.2244], ["C", "2i", 0.4622, 0.2961, 0.2046], ["H", "2i", 0.0569, 0.9356, 0.7627], ["H", "2i", 0.0489, 0.1499, 0.0172], ["H", "2i", 0.1213, 0.6896, 0.9455], ["H", "2i", 0.0909, 0.5657, 0.1935], ["H", "2i", 0.117, 0.3393, 0.5419], ["H", "2i", 0.1436, 0.7117, 0.6728], ["H", "2i", 0.2826, 0.0373, 0.1086], ["H", "2i", 0.3911, 0.5522, 0.164], ["H", "2i", 0.4146, 0.2436, 0.504], ["H", "2i", 0.4377, 0.7463, 0.8807], ["H", "2i", 0.4937, 0.0293, 0.2348], ["H", "2i", 0.4625, 0.6091, 0.6668], ["O", "2i", 0.1913, 0.4691, 0.3868], ["Br", "2i", 0.2397, 0.9383, 0.424], ["Br", "2i", 0.2741, 0.3035, 0.8739]], "relaxed_in": "r²SCAN+rVV10", "starting_structure": "a measured one from the Crystallography Open Database"}, "ground_state": {"method": "r²SCAN+rVV10", "program": "dft", "energy_above_hull_meV_per_atom": 128, "magnetic_order": "none"}, "notes_on_the_results": {"notes": ["The remaining notes are on the crystal's structure and ground state.", "Its volume ends 7% smaller than in the measured structure from which it began. The calculation leaves out thermal and zero-point expansion."], "on_the_method": {"known_error": "We have no test on crystals of molecules or on bands as narrow as its holes', whose masses depend strongly on the functional, and whose real carriers often hop as small polarons."}}, "run_times": {"this_property": ["r²SCAN+rVV10 single point with band energies, 6 runs (46 atoms, 3×3×3 k-mesh): from 5 s (bands at 2 k-points) to 30 s (bands at 320 k-points) on 16 vCPUs (AMD EPYC), summing to 1.8 min.", "BoltzTraP2, band interpolation and Boltzmann transport (46 atoms, 8 bands, 591 irreducible k-points): 6 s on 4 vCPUs (AMD EPYC).", "Together these used 30 vCPU-minutes."]}}